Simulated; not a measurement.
{"formula": "MnCu5Al6", "space_group": "Immm", "property": "magnetic ground state among collinear orders", "method": {"name": "r²SCAN", "program": "dft", "known_error": "On metals of V to Ni other than oxides and halides in our tests, it told rightly whether a magnet has a net moment or is an antiferromagnet in 82 of 96, made strong magnets' net moments 14% too large on average, and gave moments to 13 of 22 that have no magnetic order. Its competing phases and elements may have used any of our builds. Put on one zero, their energies agreed within 0.13 meV per atom in nine of ten, but about one magnetic run in fifty ended in another state."}, "notes": ["The moments are spins alone, and a site's is that within a sphere whose radius is about 0.4 of its atom's shortest bond.", "A label such as Cu2 counts that element's sites, in the structure's order.", "Moments that are too large can reverse the polarisation's sign, as they do in iron.", "In our tests r²SCAN made most magnetic metals' net moments too large, a few by over half. A weak moment can be several times too large, and even a large one may not be real."], "caution": "Some of these results are doubtful; see the notes after them.", "structure": {"cell": {"a": 4.102, "b": 6.064, "c": 12.473}, "sites": [["Mn", "2a", 0, 0, 0], ["Cu", "2d", 0.5, 0, 0.5], ["Cu", "4i", 0, 0, 0.3301], ["Cu", "4j", 0.5, 0, 0.1662], ["Al", "4h", 0, 0.2461, 0.5], ["Al", "8l", 0, 0.2503, 0.1656]], "relaxed_in": "r²SCAN", "starting_structure": "a calculated one from the Alexandria database"}, "values": {"magnetic_order": "ferromagnetic", "kind_of_order_is_decided_in_this_method": true, "net_moment_μB_per_formula_unit": 2.1, "magnetisation_T": 0.16, "site_moments_μB": {"Mn": 2.41, "Cu2": -0.03, "Al1": -0.03, "Al2": -0.03}, "spin_polarisation_at_fermi_level_percent": -20, "list_of_orders": [{"order": "parallel spins", "energy_meV_per_magnetic_atom": 0}, {"order": "spins opposed in none of the Mn–Mn pairs at 4.10 Å, half at 6.06 Å and 1/4 at 7.23 Å", "energy_meV_per_magnetic_atom": 28}, {"order": "spins opposed in none of the Mn–Mn pairs at 4.10 Å, all at 6.06 Å and half at 7.23 Å", "energy_meV_per_magnetic_atom": 64}, {"order": "spins opposed in none of the Mn–Mn pairs at 4.10 Å, none at 6.06 Å and all at 7.23 Å", "energy_meV_per_magnetic_atom": 65}, {"order": "spins opposed in all of the Mn–Mn pairs at 4.10 Å, all at 6.06 Å and half at 7.23 Å", "energy_meV_per_magnetic_atom": 91}]}, "ground_state": {"method": "r²SCAN", "program": "dft", "energy_above_hull_meV_per_atom": 33}, "notes_on_the_results": {"notes": ["By their coarse meshes of k-points, the list's energies can be several meV off.", "The polarisation is averaged over about 0.1 eV, and is negative since it favours the minority spin.", "This is the lowest state found from 11 collinear starts. The list's distances and energies, per Mn, are from rougher runs with fewer k-points, on the structure relaxed from parallel spins. With the two compared states relaxed and with the full k-points, the best other state of short period (spins opposed in none of the pairs at 4.10 Å, all at 6.06 Å and half at 7.23 Å) lies 62 meV per Mn higher. An order that turns over less often, as with two layers up and two down, or unevenly, as with one spin in four, lies closer to parallel spins, at +27 meV per Mn with the full k-points, but isn't counted as the best other state. The list leaves out further states, from +126 up."]}}